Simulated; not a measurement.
{"material": "P-3m1 Sb₂Te(0001) on Pm-3m LaCd(110)", "family": "joints between two conductors", "design": {"substrate": "LaCd", "film": "Sb2Te", "fit": 1}, "method": "One abrupt interface between two stoichiometric slabs in vacuum, at 0 K, with the film strained to the substrate. Indices are on the axes of each space group's standard setting. Each crystal was relaxed beforehand in r²SCAN+rVV10 in VASP. The learned potential PET-MAD ranked its faces and endings, and with D3 chose the arrangement, and but for magnetic metals and some other magnets set the film's thinning and inner displacements and each slab's far face, which DFT holds as they are. r²SCAN+rVV10 in our DFT code (PAW, 480 eV, dipole correction) relaxed up to 6 Å on each side of the interface, and the same atoms of each slab alone, for up to three pairs of endings. The values are those of the pair with the highest work of separation less the cost of its two cuts, which is the potential's less what the bare slabs gain in DFT.", "check_against_measurements": {"summary": "The works were compared with published values for 30 pairs. The 6 pairs of solid elements, whose values rest on estimated surface energies, were 0.27 J/m² off (root mean square), but the 24 of a metal on a carbide, nitride or boride, mostly measured as liquid drops and then raised by 28% (the median by which the solid metals' calculated surface energies exceed their liquids' measured surface tensions), were 1.3 J/m² too high on average, and their differences hardly beat predicting none (1.15 against 1.26 J/m²). The work functions of 41 faces, nearly all of elements, were 0.31 eV off, and 0.11 eV too low on average. Works between other compounds, and the distance, are unchecked. About a fifth of the library was added after this comparison: most of its magnets, ordered alloys and semimetals, every crystal of over 24 atoms, and those with Pr, Nd or a noble gas.", "properties": {"work of separation": {"bar": "missed, with an error in a change of 1.18 J/m², against a bar of 0.45 and 1.44 for predicting no change", "least_change_taken_as_resolved": "1.45 J/m²"}, "contact potential": {"bar": "missed, with an error in a change of 0.41 eV, against a bar of 0.30 and 0.82 for predicting no change", "least_change_taken_as_resolved": "0.45 eV"}}}, "warnings": ["Nothing tests how far the two crystals would react in time, or whether this interface could be grown. Other faces, endings or oxygen contents can give very different values."], "caution": "Some of these results are doubtful; see the notes after them.", "substrate": {"formula": "LaCd", "space_group": "Pm-3m", "lattice_lengths_A": [3.905, 3.905, 3.905], "face": "(110)", "cells_in_the_ending": 1, "outer_planes_before_relaxing": "LaCd, LaCd at 2.8 Å", "on_the_relaxed_bare_face": "each element's outermost atom lies at a depth of 0.0 Å for La and 0.1 Å for Cd", "bare_work_function_eV": 3.29}, "film": {"formula": "Sb2Te", "space_group": "P-3m1", "lattice_lengths_A": [4.316, 4.316, 17.768], "face": "(0001)", "cells_in_the_ending": 1, "outer_planes_before_relaxing": "Te, Sb at 1.7 Å", "on_the_relaxed_bare_face": "each element's outermost atom lies at a depth of 0.0 Å for Te and 1.6 Å for Sb", "note": "The lattice lengths are the unstrained crystal's, and the bare levels the strained film's.", "bare_work_function_eV": 4.89}, "fit": "5 cells of Sb₂Te(0001) on 4 of LaCd(110), with [1-100] along [001], in 86.3 Å² and 85 atoms; the film is strained by +4.5% and +2.4% in the plane and −5.3% along its normal", "values": {"work_of_separation_J_per_m2": 1.43, "shortest_distance_across_A": 2.82, "contact_potential_eV": 1.6}, "standard_errors": {"work_of_separation_J_per_m2": 0.02, "contact_potential_eV": 0.09, "shortest_distance_across_A": 0.01}, "definitions": {"work_of_separation_J_per_m2": "The energy to part the interface into two relaxed slabs, with the film still strained.", "shortest_distance_across_A": "The shortest distance between an atom of the substrate and one of the film.", "contact_potential_eV": "The film's work function less the substrate's, on the bare faces that join.", "standard_errors": "Rough allowances for tied endings, a field in a slab, charge in r²SCAN's bands or a semimetal's gap on the k-mesh. They aren't statistical, and leave out the method's own error."}, "search": ["the learned potential PET-MAD, with D3's dispersion, relaxed 32 placings of 2 pairs of endings, and has a work of separation of 1.55 J/m² for this one", "LaCd ends, before relaxing and in one cell of its face, in LaCd, LaCd at 2.8 Å", "Sb₂Te ends, before relaxing and in one cell of its face, in Te, Sb at 1.7 Å"], "other_endings": ["in the same DFT with Sb₂Te ending in Sb, Sb at 1.5 Å, which ranks 0.03 J/m² behind: contact potential +1.41 eV and work of separation 1.40 J/m², with a bare work function of 4.70 eV for Sb₂Te and Sb–Cd nearest across (its joined cell's furthest atom, of Sb, moved 1.45 Å; less sure, for a rearranged joined cell and a slab that may have changed form)", "another pair of endings ties with the first, in this ranking or in the potential's alone, so its values could have come first"], "bonding": "shortest distance across 2.82 Å (Te–Cd, the film's atom first); contacts within 1.17 times their covalent radii and 0.7 Å of both atoms' shortest: Te–Cd 4.6 per nm² at 2.82–3.20 Å, Te–La 12.8 per nm² at 3.11–3.55 Å, Sb–La 2.3 per nm² at 3.31–3.32 Å", "structure": {"cell_A": [[-7.811, 0.0, 0.0], [-3.905, -11.046, 0.0], [0.0, 0.0, 43.2]], "symbols": "La Cd La Cd La Cd La Cd La Cd La Cd La Cd La Cd La Cd La Cd La Cd La Cd La Cd La Cd La Cd La Cd La Cd La Cd La Cd La Cd Sb Sb Sb Sb Te Sb Te Sb Te Sb Sb Sb Sb Te Sb Te Sb Te Sb Sb Sb Sb Te Sb Te Sb Te Sb Sb Sb Sb Te Sb Te Sb Te Sb Sb Sb Sb Te Sb Te Sb Te", "substrate_atoms": 40, "positions_from_the_learned_potential_A": [[-7.81, -5.53, 7.5], [-5.86, -2.76, 7.67], [-7.81, -2.76, 10.35], [-5.86, -5.52, 10.15], [-7.81, -5.52, 13.03], [-5.86, -2.76, 13.03], [-7.77, -2.7, 15.66], [-5.86, -5.55, 16.25], [-8.18, -5.51, 18.74], [-6.08, -2.85, 18.39], [-3.91, -5.53, 7.5], [-1.95, -2.76, 7.67], [-3.91, -2.76, 10.35], [-9.76, -5.52, 10.15], [-3.91, -5.52, 13.03], [-1.95, -2.76, 13.03], [-3.97, -2.85, 15.82], [-2.09, -5.5, 16.01], [-4.08, -6.39, 19.58], [-1.76, -2.54, 18.18], [-3.91, -0.0, 7.5], [-5.86, -8.28, 7.67], [-7.81, -8.29, 10.35], [-5.86, -11.04, 10.15], [-3.91, 0.0, 13.03], [-5.86, -8.28, 13.03], [-7.79, -8.21, 15.41], [-6.1, -11.02, 16.15], [-3.91, -0.24, 19.67], [-6.3, -8.42, 18.02], [-0.0, -0.0, 7.5], [-9.76, -8.28, 7.67], [-3.91, -8.29, 10.35], [-9.76, -11.04, 10.15], [0.0, 0.0, 13.03], [-9.76, -8.28, 13.03], [-3.95, -8.26, 15.67], [-9.51, -11.02, 16.09], [-11.63, -10.8, 18.68], [-9.46, -8.46, 17.88], [-5.28, -3.41, 35.7], [-7.87, -3.41, 34.25], [-6.55, -5.62, 31.99], [-5.24, -3.41, 30.56], [-7.86, -3.41, 28.2], [-6.55, -5.62, 26.58], [-5.41, -3.41, 24.79], [-7.83, -3.4, 23.12], [-6.56, -5.49, 21.41], [-9.18, -5.62, 35.7], [-3.96, -5.62, 34.25], [-10.46, -7.83, 31.99], [-9.15, -5.62, 30.56], [-3.95, -5.62, 28.2], [-10.46, -7.83, 26.58], [-9.1, -5.77, 24.6], [-3.85, -5.72, 22.81], [-9.63, -8.49, 20.69], [-9.18, -10.04, 35.7], [-3.96, -10.04, 34.25], [-6.55, -1.2, 31.99], [-9.15, -10.04, 30.56], [-3.95, -10.04, 28.2], [-6.55, -1.2, 26.58], [-9.03, -10.11, 24.67], [-3.72, -9.99, 22.93], [-6.55, -1.33, 21.2], [-5.28, -7.83, 35.7], [-7.87, -7.83, 34.25], [-6.55, -10.04, 31.99], [-5.24, -7.83, 30.56], [-7.86, -7.83, 28.2], [-6.55, -10.04, 26.58], [-5.16, -7.8, 24.7], [-7.66, -7.87, 22.99], [-5.67, -9.17, 20.76], [-1.37, -1.2, 35.7], [-3.96, -1.2, 34.25], [-2.65, -3.41, 31.99], [-1.33, -1.2, 30.56], [-3.95, -1.2, 28.2], [-2.65, -3.41, 26.58], [-1.3, -1.01, 24.6], [-3.85, -1.07, 22.82], [-2.57, -3.66, 20.76]], "relaxed_positions_A": [[-7.81, -5.53, 7.5], [-5.86, -2.76, 7.67], [-7.81, -2.76, 10.35], [-5.86, -5.52, 10.15], [-7.81, -5.52, 13.03], [-5.86, -2.76, 13.03], [-7.79, -2.74, 15.69], [-5.74, -5.55, 16.41], [-8.12, -5.61, 18.89], [-6.14, -2.88, 18.43], [-3.91, -5.53, 7.5], [-1.95, -2.76, 7.67], [-3.91, -2.76, 10.35], [-9.76, -5.52, 10.15], [-3.91, -5.52, 13.03], [-1.95, -2.76, 13.03], [-3.99, -2.83, 15.83], [-2.16, -5.49, 16.19], [-4.02, -6.39, 19.58], [-1.75, -2.66, 18.21], [-3.91, -0.0, 7.5], [-5.86, -8.28, 7.67], [-7.81, -8.29, 10.35], [-5.86, -11.04, 10.15], [-3.91, 0.0, 13.03], [-5.86, -8.28, 13.03], [-7.78, -8.08, 15.48], [-6.2, -11.0, 16.24], [-3.9, -0.13, 19.59], [-6.29, -8.44, 18.08], [-0.0, -0.0, 7.5], [-9.76, -8.28, 7.67], [-3.91, -8.29, 10.35], [-9.76, -11.04, 10.15], [0.0, 0.0, 13.03], [-9.76, -8.28, 13.03], [-3.92, -8.31, 15.72], [-9.47, -11.0, 16.17], [-11.68, -10.9, 18.74], [-9.42, -8.55, 17.98], [-5.3, -3.38, 35.79], [-7.89, -3.38, 34.35], [-6.58, -5.59, 32.09], [-5.26, -3.38, 30.65], [-7.88, -3.38, 28.29], [-6.58, -5.59, 26.68], [-5.43, -3.37, 24.93], [-7.85, -3.36, 23.24], [-6.46, -5.42, 21.52], [-9.21, -5.59, 35.79], [-3.99, -5.59, 34.35], [-10.48, -7.8, 32.09], [-9.17, -5.59, 30.65], [-3.98, -5.59, 28.29], [-10.48, -7.8, 26.68], [-9.11, -5.7, 24.7], [-3.85, -5.65, 22.81], [-9.61, -8.47, 20.79], [-9.21, -10.01, 35.79], [-3.99, -10.01, 34.35], [-6.58, -1.17, 32.09], [-9.17, -10.01, 30.65], [-3.98, -10.01, 28.29], [-6.58, -1.17, 26.68], [-9.0, -10.1, 24.66], [-3.7, -9.97, 23.0], [-6.47, -1.38, 21.24], [-5.3, -7.8, 35.79], [-7.89, -7.8, 34.35], [-6.58, -10.01, 32.09], [-5.26, -7.8, 30.65], [-7.88, -7.8, 28.29], [-6.58, -10.01, 26.68], [-5.12, -7.75, 24.74], [-7.62, -7.81, 23.1], [-5.63, -9.13, 20.81], [-1.4, -1.17, 35.79], [-3.99, -1.17, 34.35], [-2.67, -3.38, 32.09], [-1.36, -1.17, 30.65], [-3.98, -1.17, 28.29], [-2.67, -3.38, 26.68], [-1.34, -1.02, 24.63], [-3.89, -1.08, 22.77], [-2.53, -3.62, 20.82]], "largest_force_eV_per_A": 0.055}, "notes_on_the_results": {"warnings": ["Sb₂Te has few states at its Fermi level, which its faces, strain or doping can therefore move, and it's calculated without spin–orbit coupling.", "The joined cell has rearranged, moving an atom of La in LaCd by 1.4 Å and an atom of Te in Sb₂Te by 1.4 Å, and another search could end elsewhere.", "In the joined cell, through much of the slab of LaCd, some distances between neighbours have changed by about 0.5 Å beyond any strain, so it may no longer have the structure that is named."]}, "run_times": ["structure search with the learned potential PET-MAD and D3 (85 atoms): 115 s on 16 vCPUs (AMD EPYC).", "r²SCAN+rVV10 relaxation of a slab in our DFT code, 5 runs (40 to 85 atoms): 39 to 508 s each on 16 vCPUs (AMD EPYC).", "r²SCAN+rVV10 single point of a slab in our DFT code, 2 runs (85 atoms): 293 to 296 s each on 60 vCPUs (AMD EPYC).", "r²SCAN+rVV10 single point of a slab in our DFT code, 3 runs (40 to 45 atoms): 135 to 213 s each on 16 vCPUs (AMD EPYC)."]}